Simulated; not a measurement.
{"formula": "BaLaCo2O6", "space_group": "P4/mmm", "property": "magnetic ground state among collinear orders", "method": {"name": "r²SCAN+U (U = 2.3 eV on Co)", "program": "dft", "known_error": "On oxides and halides with a U in our tests, it told rightly whether a magnet has a net moment or is an antiferromagnet in 158 of 184, missed measured ordered moments by 0.3 μB on average, and gave an order to 10 of 11 that really have none. Its competing phases and elements may have used any of our builds. Put on one zero, their energies agreed within 0.13 meV per atom in nine of ten, but about one magnetic run in fifty ended in another state."}, "notes": ["The moments are spins alone, and a site's is that within a sphere whose radius is about 0.4 of its atom's shortest bond.", "A label such as O3 counts that element's sites, in the structure's order."], "caution": "Some of these results are doubtful; see the notes after them.", "values": {"magnetic_order": "antiferromagnetic", "kind_of_order_is_decided_in_this_method": true, "net_moment_μB_per_formula_unit": 0.0, "site_moments_μB": {"Co": [2.7, -2.7], "O3": [0.04, -0.04]}, "list_of_orders": [{"order": "the ground state's order (spins opposed in all of the Co–Co pairs at 3.75 Å, all at 3.81 Å and none at 3.97 Å)", "energy_meV_per_magnetic_atom": -56}, {"order": "spins opposed in all of the Co–Co pairs at 3.75 Å, all at 3.81 Å and half at 3.97 Å", "energy_meV_per_magnetic_atom": -49}, {"order": "spins opposed in none of the Co–Co pairs at 3.75 Å, all at 3.81 Å and none at 3.97 Å", "energy_meV_per_magnetic_atom": -48}, {"order": "spins opposed in none of the Co–Co pairs at 3.75 Å, all at 3.81 Å and half at 3.97 Å", "energy_meV_per_magnetic_atom": -41}, {"order": "spins opposed in all of the Co–Co pairs at 3.75 Å, all at 3.81 Å and all at 3.97 Å", "energy_meV_per_magnetic_atom": -0.8}, {"order": "parallel spins", "energy_meV_per_magnetic_atom": 0}]}, "measured": ["Measured: saturation moment per atom 0.3 μB (5 K, SQUID magnetometry).", "Measured: saturation moment per atom 0.4 μB (5 K, SQUID magnetometry)."], "structure": {"cell": {"a": 3.953, "c": 7.661}, "sites": [["Ba", "1a", 0, 0, 0], ["La", "1b", 0, 0, 0.5], ["Co", "2h", 0.5, 0.5, 0.2509], ["O", "1c", 0.5, 0.5, 0], ["O", "1d", 0.5, 0.5, 0.5], ["O", "4i", 0, 0.5, 0.269]], "relaxed_in": "r²SCAN+U (U = 2.3 eV on Co)", "starting_structure": "a calculated one from the Materials Project"}, "ground_state": {"method": "r²SCAN+U", "program": "dft", "energy_above_hull_meV_per_atom": 69}, "notes_on_the_results": {"notes": ["By their coarse meshes of k-points, the list's energies can be several meV off.", "In r²SCAN the crystal comes out ferromagnetic instead.", "Learned potentials relaxed some other structures of this formula and put them higher, and DFT didn't calculate them, so one may still be lower.", "Spins are opposed in all of the Co–Co pairs at 3.82 Å and in all at 3.84 Å. The spins form alternating (001) layers, 3.8 Å apart. The pairs that O bridges at over 140° are Co–O–Co at 3.82 Å (180°) and 3.84 Å (180°), all opposed; and Co–O–Co at 3.95 Å (172°), all parallel.", "This is the lowest state found from 13 collinear starts. The list's distances and energies, per Co, are from rougher runs with fewer k-points, on the structure relaxed from parallel spins. With the two compared states relaxed and with the full k-points, this state lies 70 meV per Co below parallel spins. The list leaves out further states, from −19.3 up.", "The electrons with a U may settle in several states, and this is the lowest that a search found in this cell.", "The crystal comes out as a metal with its U, which suits insulators: a U favours moments, and an order of charges or orbitals that would open a gap can be missed."]}}